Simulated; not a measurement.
{"formula": "CrMnNi2", "space_group": "I4/mmm", "property": "optical response and colour of a metal", "method": {"name": "r²SCAN", "program": "dft", "known_error": "In our tests on 21 metals, its reflectance near 633 nm missed the measured one by 4 percentage points in the median, but by 19 to 28 in copper, TiN and AuAl₂, and in an earlier test by 38 in VN."}, "notes": ["The spectrum is that of independent particles, without local fields or spin–orbit coupling. The free electrons' damping isn't calculated, but taken as 0.1 eV. The transitions between bands are smeared by 0.1 eV, and their lifetimes, which would smooth peaks and dips, are left out.", "A reflectance is a flat surface's at normal incidence, and the colour is that of its mirror reflection in daylight. They and ε are means over polarisations. The film is free-standing and has that mean ε, and the sunlight is AM1.5G. The sphere is far smaller than the wavelength, and a value for a range is a mean over photon energy. The dip is the lowest clear local minimum from 390 to 750 nm, and its place is only rough.", "These are the figures of the magnetic order that is given, and can change much with that order. The plasma energy and colour can be far off if the moments are false.", "The lowest plasmon is taken as the first energy at which ε₁ rises through zero with an ε₂ under 2, or under 5 if that zero is sharp. The strongest peak of energy loss can lie far higher. Over 8 eV ε₁ often grazes zero, so the plasmon can be many eV wide, and another zero could have counted. Its energy hasn't been tested against measurement.", "The remaining notes are on the crystal's structure and ground state.", "r²SCAN puts the magnetic metals Cr, Fe and Co too low in energy beside many of their compounds, so one that has been made can seem unstable, most of all where that element is among its competing phases.", "r²SCAN can give a metal moments that are too large, or that the real one lacks, and can choose the wrong order."], "values": {"unscreened_plasma_energy_of_free_electrons_eV": 2.81, "least_unscreened_plasma_energy_over_polarisations_eV": 1.66, "polarisation_of_plasmon_and_onset": "across c", "lowest_plasmon_eV": 12.49, "interband_onset_eV": null, "reflectance_percent": {"450 nm": 66, "550 nm": 67, "633 nm": 66, "650 nm": 65}, "permittivity_at_633_nm": {"ε1": 10, "ε2": 53}, "dip_in_reflectance": {"wavelength_nm": 410, "reflectance_percent": 63}, "interband_ε2": {"0.5 eV": 42, "0.75 eV": 30, "1 eV": 30, "1.25 eV": 32, "1.5 eV": 34, "2 eV": 52, "3 eV": 22, "5 eV": 6.7}, "colour_CIELAB": {"L*": 85, "a*": 0, "b*": 1, "C*": 1}, "sunlight_absorbed_by_an_opaque_piece_percent": 38, "daylight_through_a_10_nm_film_percent": 9, "width_of_hyperbolic_range_eV": 0.0, "absorption_of_a_small_sphere_in_water_um2_per_um3": {"400 to 700 nm": 8.1, "700 to 1350 nm": 2.5}, "mean_interband_ε2_from_800_to_2500_nm": 32}, "structure": {"cell": {"a": 3.609, "c": 7.201}, "sites": [["Cr", "2a", 0, 0, 0], ["Mn", "2b", 0, 0, 0.5], ["Ni", "4d", 0, 0.5, 0.25]], "relaxed_in": "r²SCAN", "starting_structure": "a calculated one from the Alexandria database"}, "ground_state": {"method": "r²SCAN", "program": "dft", "energy_above_hull_meV_per_atom": 20, "magnetic_order": "antiferromagnetic"}, "notes_on_the_results": {"notes": ["The free electrons' plasma energy is 2.81 eV (3.2 across c and 1.7 along c). The plasmon is given for light polarised across c, where the crystal conducts best. That polarisation's ε₁ first rises through zero at 0.51 eV, but with an ε₂ of 44 that is too damped to count as a plasmon. The lowest zero that is sharp, or has little loss, is the plasmon at 12.49 eV.", "Up to 8 eV, the mean ε₂ of the transitions between bands has a local peak of 53 at 2.0 eV. For light polarised across c, the ε₂ of the transitions between bands is already over 1 at 0.3 eV, the lowest energy that is looked at, so no onset is given. A clear window, in which it stays under 1 just above the plasmon, is looked for only where the plasmon lies under 5 eV.", "The absorption of a small sphere of it in water has no strong, clear peak between 0.5 and 5 eV, but rises to 80 μm² per μm³ by 5 eV. The sphere's plasmon needs ε₁ near −3.5 and a small ε₂.", "From 2.38 eV to 2.55 eV, ε₁ is negative for one polarisation and positive for another, and that is the widest of several such stretches. But to count as hyperbolic it has to be larger in size than ε₂ in both, and no such range is 0.05 eV wide. Within that stretch it comes nearest at 2.44 eV, where ε is −12 + 33i across c and 1.9 + 30i along c."]}, "run_times": {"this_property": ["r²SCAN single point with independent-particle optics (8 atoms, 968 k-points, 484-point k-mesh for the optics, 137 bands, k·p interpolation between the k-points, spin-polarised): 2.8 min on 4 vCPUs (AMD EPYC)."]}}